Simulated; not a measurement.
{"formula": "MgAu5Zn", "space_group": "P4/mmm", "property": "Mössbauer parameters", "of": {"nucleus": "197Au"}, "method": {"name": "r²SCAN", "program": "dft", "known_error": "Those of linear gold(I) were 11 to 38% too small, and those of square-planar gold(III) up to 1.9 mm/s off, most of all where the measured one is near zero."}, "notes": ["Spin–orbit coupling is left out, which can move the gradients at and beside Au. In our tests it moved some heavy elements' by next to nothing, and Bi's in Bi₂Se₃ by over half."], "caution": "Some of these results are doubtful; see the notes after them.", "values": {"sites": {"Au1": {"isomer_shift_mm_per_s": null, "quadrupole_splitting_mm_per_s": -1.29, "Vzz_1e21_V_per_m2": -12.2, "asymmetry": 0, "Vzz_axis": "along c"}, "Au2": {"isomer_shift_mm_per_s": null, "quadrupole_splitting_mm_per_s": 0.85, "Vzz_1e21_V_per_m2": 7.91, "asymmetry": 0.25, "Vzz_axis": "along c"}}}, "structure": {"cell": {"a": 4.097, "c": 7.422}, "sites": [["Mg", "1a", 0, 0, 0], ["Au", "1c", 0.5, 0.5, 0], ["Au", "4i", 0, 0.5, 0.2786], ["Zn", "1b", 0, 0, 0.5]], "relaxed_in": "r²SCAN", "starting_structure": "a calculated one from the Alexandria database"}, "ground_state": {"method": "r²SCAN", "program": "dft", "energy_above_hull_meV_per_atom": 58, "magnetic_order": "none"}, "notes_on_the_results": {"notes": ["The parameters are for atoms at rest. Velocities are for the γ ray of 77.3 keV. The splitting has the sign of eQVzz, for the ground level's tabulated quadrupole moment Q of +547 mb (Stone, IAEA, INDC(NDS)-0833, 2021). A site's number counts its element's sites in the structure's order.", "At Au1 the isomer shift comes out as +0.92 mm/s.", "At Au2 the isomer shift comes out as +1.57 mm/s.", "At Au2, a coarser mesh of k-points changes the quadrupole splitting by 0.07 mm/s.", "By Löwdin's projections in the DFT code, Au1's d orbitals hold 9.81 electrons, and dxy + dx²−y² − (dxz + dyz)/2 − dz² is +0.01, with z along the axis of Vzz; Au2's d orbitals hold 9.79 electrons, and dxy + dx²−y² − (dxz + dyz)/2 − dz² is −0.01, with z along the axis of Vzz. These counts move charge from anions to cations, so they compare only between sites with like neighbours, and to about 0.03 electron. A positive imbalance makes Vzz more positive, but uneven p orbitals, which aren't counted, often outweigh it.", "The isomer shift is against a source in Pt, from the density at the nucleus by a straight line that is fitted to the measured shifts of 12 sites. It misses those by nearly a fifth of their range, so the shift isn't given as a value."]}, "run_times": {"this_property": ["r²SCAN single point with electric field gradients (7 atoms, 3,150 k-points): 51 s on 4 vCPUs (Intel Xeon).", "r²SCAN single point with electric field gradients on a coarser k-mesh as a check (7 atoms, 1,452 k-points): 54 s on 4 vCPUs (Intel Xeon).", "r²SCAN single point (7 atoms, 720 k-points): 23 s on 4 vCPUs (Intel Xeon).", "Together these used 8.5 vCPU-minutes."]}}